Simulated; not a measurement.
{"formula": "NdPS", "space_group": "Pnma", "property": "point defect", "of": {"defect": "S vacancy", "site": ["S", "4c", 0.4844, 0.25, 0.6894]}, "method": {"name": "DD-RSH-CAM supercell at one k-point, with the atoms held where r²SCAN left them after a search in PBEsol, and corrected for its size", "program": "VASP 6.6.1, with our DFT code for the band gap and the permittivities, and pydefect 0.10.1 for the correction", "known_error": "Seven anion vacancies' levels were 0.2 eV from measured ones on average."}, "notes": ["Charges from +2 to −2 were calculated, in a supercell of 96 atoms whose images lie 11.2 Å apart. There, at one mean-value k-point, away from Γ, VASP relaxed nine defect structures with PBEsol, and then, with r²SCAN, the best at each charge that the defect held. A relaxation stops, often at its first step in the second functional, once it is predicted to gain under 4 meV more in the first or 8 meV in the second, and that gain is counted. One that runs out of steps may have up to 50 meV left. The size correction (after Kumagai and Oba) uses a static permittivity of 15.6 to 17.6 by axis. Of two sites it is on the one that is lowest at a charge of 0, by 0.24 eV in PBEsol. Its other charges were started only there, and on another site its levels may differ.", "VASP then ran DD-RSH-CAM on two of the defect's structures and on the perfect cell, with the atoms held. Those are the states that were stable in r²SCAN or might become so, and the hybrid hasn't tested any other charge. The valence-band top is the perfect cell's highest level, moved by r²SCAN's step from its k-point to the true top, and the gap of 0.8 eV is DD-RSH-CAM's by our DFT code. The 4f electrons of Nd are held in the core, so any band edge, level or trapping that they would bring is left out. DD-RSH-CAM's share of exact exchange falls from 100% at short range to 10% at long range, which is the inverse of the crystal's electronic permittivity, and is half way between at 0.4 Å.", "A shallow level's depth isn't the hybrid's own, since the model takes its mass and permittivity from the study in r²SCAN.", "The remaining notes are on the crystal's structure and ground state.", "Nd is calculated as trivalent, with its 4f electrons held in the core, so their moment and levels are left out. Its PAW file is pslibrary's, regenerated with an added f projector that was set by agreement with VASP."], "caution": "Some of these results are doubtful; see the notes after them.", "values": {"host_band_gap_eV": 0.78, "stable_charges": [2, 1, 0], "transition_levels": [{"charges": "+2/+1", "above_valence_band_eV": 0.72, "below_conduction_band_eV": 0.06, "kind": "shallow donor"}, {"charges": "+1/0", "above_valence_band_eV": 0.76, "below_conduction_band_eV": 0.02, "kind": "shallow donor"}]}, "structure": {"cell": {"a": 5.586, "b": 5.517, "c": 17.196}, "sites": [["Nd", "4c", 0.0164, 0.25, 0.148], ["Nd", "4c", 0.483, 0.25, 0.8626], ["P", "8d", 0.1949, 0.5451, 0.9972], ["S", "4c", 0.0124, 0.25, 0.3175], ["S", "4c", 0.4844, 0.25, 0.6894]], "relaxed_in": "r²SCAN", "starting_structure": "a calculated one from the Materials Project"}, "ground_state": {"method": "r²SCAN", "program": "our DFT code", "energy_above_hull_meV_per_atom": 0, "magnetic_order_without_4f_moments": "none"}, "notes_on_the_results": {"notes": ["As the Fermi level rises through the gap, the defect's charge goes from +2 to +1, then 0. (+2/+1) is shallow: no deeper state of its electron was found, and a hydrogen-like model with a calculated band mass of 0.32 free-electron masses binds it by roughly 0.063 eV. (+1/0) is shallow: no deeper state of its electron was found, and a hydrogen-like model with a calculated band mass of 0.32 free-electron masses binds it by roughly 0.016 eV. No negative state was found to be stable in the gap.", "Counting from the valence-band top, the study from r²SCAN's energies, in HSE06's gap of 0.8 eV, has (+2/+1) shallow, about 0.063 eV from the conduction-band bottom by a hydrogen-like model; (+1/0) shallow, about 0.016 eV from the conduction-band bottom by a hydrogen-like model.", "At a charge of +2, its 5 nearest Nd (at first 2.85 to 2.98 Å away) move about 0.15 Å outwards.", "In DD-RSH-CAM some of the charge is in a band at a charge of +1, so that state is left out.", "No search was made for a distortion that traps its electron on the host's atoms, and one so light is taken to stay free.", "These further numbers aren't settled. A state at a charge of +1 isn't counted, since some of the charge is in a band. If it is counted, then by DD-RSH-CAM's own states, at +2 and +1, (+2/+1) lies 0.06 eV inside the conduction band. The energy of so spread an electron depends on the cell. At its one k-point, the perfect crystal's lowest empty level lies 0.42 eV above the conduction-band bottom, and the electron gains up to 0.14 eV by exchange with itself.", "The remaining notes are on the crystal's structure and ground state.", "Learned potentials relaxed some other structures of this formula and put them higher, and DFT didn't calculate them, so one may still be lower.", "In r²SCAN, a gap as narrow as this crystal's is often half the real one, or less."]}, "run_times": {"this_property": ["Our DFT code, r²SCAN DFPT permittivity and Born charges with their ground state (24 atoms, 50 k-points, 6×6×6 k-mesh for the field's response in a reduced basis): 6.4 min on 16 vCPUs (AMD EPYC).", "Our DFT code, RPA@r²SCAN dielectric matrix at one q-point with its ground state (24 atoms, 2 k-points, 2,210 empty bands, 100 eV screening cutoff): 2.5 min on 16 vCPUs (Intel Xeon).", "Our DFT code, DD-RSH-CAM single point (24 atoms, 36 k-points): 7.2 min on 32 vCPUs (Intel Xeon).", "Our DFT code, DD-RSH-CAM's screened stand-in single point with band energies (24 atoms, 36 k-points, bands at 5 k-points): 5.8 min on 32 vCPUs (AMD EPYC).", "Our DFT code, r²SCAN single point (24 atoms, 18 k-points): 12 s on 4 vCPUs (AMD EPYC).", "Our DFT code, HSE06 single point with band energies (24 atoms, 36 k-points, bands at 5 k-points): 7.1 min on 32 vCPUs (AMD EPYC).", "Our DFT code, r²SCAN single point with band energies (24 atoms, 36 k-points, bands at 4 k-points): 25 s on 4 vCPUs (AMD EPYC).", "Our DFT code, r²SCAN DFPT Γ-point phonons, permittivity and Born charges with their ground state (24 atoms, 50 k-points, 6×6×6 k-mesh for the field's response in a reduced basis): 22 min on 16 vCPUs (AMD EPYC).", "pydefect, finite-size charge corrections, 9 runs: 1 to 4 s each on 4 vCPUs (AMD EPYC), summing to 27 s.", "Its runs, timed or not, include those on the perfect crystal, and the semilocal search for the defect's structures."]}}